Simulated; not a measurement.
{"formula": "AgCdScCl6", "space_group": "P-31c", "property": "band gap", "method": {"name": "HSE06, without phonons or spin–orbit coupling, but for the values that name the coupling", "program": "dft"}, "values": {"band_gap_eV": 4.33, "gap_type": "indirect", "valence_top_at": "M", "conduction_bottom_at": "Γ", "least_direct_gap_eV": 4.37, "least_direct_gap_at": "Γ", "band_gap_with_spin_orbit_eV": 4.31}, "structure": {"cell": {"a": 6.504, "c": 11.801}, "sites": [["Ag", "2b", 0, 0, 0], ["Cd", "2c", "1/3", "2/3", 0.25], ["Sc", "2d", "2/3", "1/3", 0.25], ["Cl", "12i", 0.0153, 0.3584, 0.628]], "relaxed_in": "r²SCAN+rVV10", "starting_structure": "a calculated one from the Alexandria database"}, "ground_state": {"method": "r²SCAN+rVV10", "program": "dft", "energy_above_hull_meV_per_atom": 12, "band_gap_eV": 3.12, "magnetic_order": "none"}, "notes_on_the_results": {"notes": ["The gap with spin–orbit coupling is HSE06's, less the 0.02 eV that the coupling takes from the gap in r²SCAN on this structure."], "on_the_method": {"known_error": "In our tests on ten ionic halides to which it gave 4 to 6 eV, HSE06 was 1.1 to 2.6 eV narrower than the measured band gap."}}, "run_times": {"this_property": ["HSE06 single point with band energies (18 atoms, 18 k-points, bands at 4 k-points): 46 s on 16 vCPUs (Intel Xeon).", "r²SCAN single point, 2 runs (18 atoms): 8 s (32 k-points) and 29 s (144 k-points) on 4 vCPUs.", "r²SCAN single point with band energies, 3 runs (18 atoms, 32 k-points): from 7 s (bands at 30 k-points) to 17 s (bands at 31 k-points) on 16 vCPUs, summing to 34 s.", "r²SCAN single point with band energies (18 atoms, 32 k-points, bands at 15 k-points): 14 s on 4 vCPUs (Intel Xeon).", "r²SCAN+SOC single point with band energies (18 atoms, 32 k-points, with a search for the band edges over many further k-points): 9 s on 16 vCPUs (AMD EPYC).", "Together these used 27 vCPU-minutes.", "Of these, the runs added for a study of the band edges with spin–orbit coupling (methods run: r²SCAN, r²SCAN+SOC) used 15 vCPU-minutes.", "A calculation may also rest on runs that weren't added for it."]}}